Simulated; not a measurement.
{"formula": "NiGa", "space_group": "Pm-3m", "property": "plasma frequency and Fermi velocity", "method": {"name": "r²SCAN", "program": "The DFT code and BoltzTraP2 26.3.1", "known_error": "In our tests on 28 metals, its plasma frequencies missed the measured ones by 13% in the median and were mostly too high, most of all in the magnets Fe and FeSn, at 1.7 and 2.6 times the measured."}, "notes": ["BoltzTraP2 interpolated the bands from 280 irreducible k-points. The sums over the Fermi surface are at 300 K, without spin–orbit coupling. The plasma frequency is Drude's, unscreened. All electrons are taken to have one mean free path λ, which isn't calculated. Correlations that make electrons heavier are left out.", "The remaining notes are on the crystal's structure and ground state.", "A real form can lie above another if it is made at high pressure or temperature. DFT can also misrank two forms, as r²SCAN puts rutile above anatase, and hcp Co above bcc."], "values": {"plasma_frequency_eV": 7.42, "rms_fermi_velocity_1e5_m_per_s": 7.9, "resistivity_times_mean_free_path_1e-16_ohm_m2": 7.13}, "structure": {"cell": {"a": 2.878}, "sites": [["Ni", "1a", 0, 0, 0], ["Ga", "1b", 0.5, 0.5, 0.5]], "relaxed_in": "r²SCAN", "starting_structure": "a measured one from the Crystallography Open Database"}, "ground_state": {"method": "r²SCAN", "program": "dft", "energy_above_hull_meV_per_atom": 40, "magnetic_order": "none"}, "notes_on_the_results": {"notes": ["The remaining notes are on the crystal's structure and ground state.", "The crystal lies 40 meV per atom above another structure of this formula, one built by analogy with a form of NiIn, in space group P6/mmm."]}, "run_times": {"this_property": ["r²SCAN single point with band energies, 3 runs (2 atoms, 2,048 k-points): from 2 s (bands at 140 k-points) to 2 s (bands at 320 k-points) on 4 vCPUs (AMD EPYC), summing to 6 s.", "BoltzTraP2, band interpolation and Boltzmann transport, 2 runs (2 atoms, 2 bands): 4 s (280 irreducible k-points) and 5 s (140 irreducible k-points) on 4 vCPUs (AMD EPYC).", "Together these used 60 vCPU-seconds."]}}